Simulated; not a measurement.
{"film": "amorphous Ga–Zn oxide (Ga:Zn = 1:2)", "defect": "one added F", "series": "Added F atoms in amorphous Ga–Zn oxide (Ga:Zn = 1:2), from site to site", "method": "Plane-wave PAW DFT in our DFT code, at the one k-point (¼, ¼, ¼) and at the film's own fixed lattice. r²SCAN found the structures, with the middle of a smooth cutoff at 330 eV in the searches and then at 540 eV. HSE06, DD-PBE0 and HISS are single points at those structures, at 510 eV. DD-PBE0 has 1/ε∞ = 0.302 of exact exchange, by the film's calculated ε∞, and HISS is a double range-separated hybrid. An even number of electrons was relaxed without spin, and then tested for a lower magnetic state in r²SCAN, but not in the hybrids. \"HSE06, relaxed\" is no single point, but has each structure converged again in HSE06. At each charge DFT relaxed starting structures about the site. Where a first round of those gave a form of the wanted sort, with an even number of electrons, a learned potential proposed more. The lowest form of that sort was taken, which needn't be the lowest in the cell. Where hops were searched, it then settled, step by step, into any lower minimum that it reaches with its charge kept, either over less than 0.2 eV or, if that minimum is no hop away, by a way no higher than its lowest hop. The film wasn't annealed about it. Only the ion F⁻ was searched, between the film's atoms or in the place of an O that it pushes out. The first starts lay within about 3.5 Å of the chosen O, and were followed wherever they relaxed to. A formation energy has the Fermi level at the same method's conduction edge, counts F from ½F₂ at rest, and has Kumagai and Oba's correction for a charge's images. The edges are from a 2×2×2 mesh through Γ. Electrons that spread over more than a quarter of the atoms are the band's, and give no value. Atoms' charges and spins, lengths and harmonic wavenumbers are r²SCAN's, the last with all but the defect's own atoms held. A free energy adds the ideal gases, those atoms' modes and an O₂'s spin states, less the chosen O's three modes for each O of the film that those atoms include or replace, and no other change in the film's vibrations or edges. To see whether the glass itself had relaxed, each of r²SCAN's forms was undone and relaxed, which can miss a gain. A form one hop away wasn't, and may include one. It's the end of a hop that was recorded, and others may end lower. In, Ga and Zn count as bonded to O, F or N within 2.65, 2.35 and 2.5 Å, and to Cl within 0.35 more. Two anions are bonded within 2.1 Å, or 2.3 with Cl. A metal's count of O leaves out an added O₂. Its bond to O is broken or made if it passes that length by 0.15 Å on both sides. Coordinates are in Å from the middle of the defect's anions, or from the O that has most of a lone hole, as are a form's distances to the chosen site and to other forms. The film's change leaves out any atom that is added or taken out, with its bonds.", "film's_making": "The film is modelled by 7 cubic, periodic and stoichiometric cells of 156 atoms, with no surface and no hydrogen of their own. A learned potential cooled each from a melt, at 30 K/ps from 1,900 to 700 K, at no pressure. Most compositions were cooled more slowly, but those like this one then tend to crystallise. 1 more of this film's cells was dropped for beginning to crystallise. r²SCAN relaxed the cells to zero pressure, though a cube keeps a shear stress of about 1 GPa, and aged them: it put a vacancy (neutral, and +2) or a proton at each O, or a hydride beside each metal atom, relaxed, undid that and relaxed again, and kept any form that was over 0.04 eV lower with no O–O or metal–metal bond. A wider search can still find lower ones. A sputtered or ALD film isn't made so, and its structure may differ.", "known_errors": "At 30 sites of ten such defects in three compositions, r²SCAN's search was repeated with up to twice the starts and other random shakes. Of their 55 forms, 51 kept their energy within 0.05 eV. The other four differed by 0.3 to 0.5 eV (20 to 35% of r²SCAN's mean gap), two each way, so a search can miss a lower form. In cells four times as large, relaxed again in r²SCAN at the lower cutoff and with no new search, 55 formation energies moved by 0.13 eV, and 39 levels by 0.12 (root mean squares; both about 9% of that gap). Those of charged added O, of two holes and of two trapped electrons moved by up to 0.5. At the same structures, 16 r²SCAN levels differed in VASP by 0.04 eV, and 47 formation energies by 0.08 (root mean squares; 3 and 6% of that gap).", "lab_check": "No energy or level of this defect in an amorphous film was compared with a measurement, so those and their trends with composition are unchecked. In crystals, the enthalpies of making ZnF₂ and GaF₃ from their metals' oxides and F₂, with O₂ given off, were compared with measured ones, at 298 K and with r²SCAN's harmonic modes. HSE06's were 2.5% off (0.05 eV for each F; a root mean square), within our bar of 0.2 eV, r²SCAN's and DD-PBE0's 3%, and HISS's 6%. HSE06's gap of amorphous InGaZnO₄ is 21% under measured ones, and DD-PBE0's and HISS's are 8 to 9% over.", "cell": {"atoms": "Ga24 Zn48 O84", "side_Å": 12.56, "film's_density_g/cm³": 5.14}, "site": "cell 4, site 104, an O that was chosen at random, apart from its cell's others", "cell's_gap_eV": {"r²SCAN": 1.69, "HSE06": 2.92, "DD-PBE0": 4.14, "HISS": 3.82, "HSE06, relaxed": 2.95}, "calculated_static_permittivity_in_the_correction": 10.6, "charges": [{"charge": "−1", "starting_structures": "45", "it_is": "a fluoride ion", "its_anions": [{"atom": "F", "its_metals_(and_how_many_O_each_has)": "Zn at 2.04 Å (4 O), Zn at 2.11 Å (3 O), Zn at 2.15 Å (3 O)", "Bader_charge_e": -0.8}], "from_the_chosen_site_Å": 3.65, "film's_change": {"furthest_move": "Zn by 0.92 Å", "move_over_0.5_Å": "2 Zn", "bonds_broken": "4 Zn–O", "bonds_made": "1 Zn–O"}, "atoms_within_3.5_Å_xyz": "F 0.00 0.00 0.00; Zn 1.33 -0.89 1.26; Zn 0.25 1.69 1.24; Zn 0.92 -0.97 -1.67; O 2.15 -1.65 -0.41; O -0.80 -0.87 2.50; O -1.46 0.93 -2.24; O 1.63 0.79 2.23; Zn -2.07 1.88 -0.71; O 1.50 0.74 -2.36; O -0.60 2.92 0.05; O -3.10 0.80 0.69; Zn -2.20 0.46 2.44; O -0.32 -1.65 -2.93; Ga 0.03 1.64 -3.07", "its_own_atoms'_wavenumbers_cm⁻¹": [328, 285, 193], "formation_energy_eV": {"r²SCAN": -3.46, "HSE06": -3.55, "DD-PBE0": -4.14, "HISS": -4.22, "HSE06, relaxed": -3.56}, "of_which_the_images'_correction_in_r²SCAN_eV": 0.14, "to_add_for_a_free_energy_eV": {"against": "1 bar of F₂", "100 °C": 0.32}}], "note_on_the_runs": "A run of rough relaxations has up to four, with the time of all and the steps of the longest.", "run_times": ["rough r²SCAN relaxations of a search, in our DFT code, 14 runs (156 to 157 atoms): 64 to 1,079 s each on 4 vCPUs (AMD EPYC, Intel Xeon).", "relaxations with a learned potential, and not DFT (157 atoms): 6 s on one shared H100.", "r²SCAN relaxation and single point, in our DFT code, 2 runs (156 to 157 atoms): 201 to 750 s each on 8 vCPUs (AMD EPYC, Intel Xeon).", "single points in HSE06, DD-PBE0, HISS, with the search for lower states, in our DFT code, 2 runs (156 to 157 atoms): 38 s each on one H100.", "HSE06 relaxation and single point, in our DFT code, 2 runs (156 to 157 atoms): 20 to 21 s each on one H100.", "r²SCAN force constants by finite differences, in our DFT code, 2 runs (156 to 157 atoms): 162 to 213 s each on 8 vCPUs (AMD EPYC).", "the molecule F₂ in each method, with its modes, in our DFT code (2 atoms): 195 s on 8 vCPUs (AMD EPYC).", "single points in r²SCAN, HSE06, DD-PBE0, HISS, with the search for lower states, in our DFT code (156 atoms): 116 s on one H100.", "single points in HSE06, with the search for lower states, in our DFT code (156 atoms): 33 s on one H100."]}